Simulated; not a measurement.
{"formula": "Eu2IBr3", "space_group": "P6_3mc", "property": "refractive index and optical absorption", "method": {"name": "r²SCAN+rVV10 by independent particles, moved to HSE06's gap, without excitons, local fields, phonons or spin–orbit coupling", "program": "dft", "known_error": "We have no test on magnets, and in our tests on 54 other crystals with direct gaps over 1.2 eV, it missed the refractive index measured below the gap by 3% on average."}, "notes": ["Spin–orbit coupling, which is left out, narrows the band gap by an estimated 0.26 eV, and may move the onsets by as much.", "The onsets share the error of HSE06's gap. In our tests on three rock-salt chalcogenides of divalent europium, HSE06's gap was 1 to 1.5 eV narrower than the measured one, and we have no test on its other compounds.", "The remaining notes are on the crystal's structure and ground state.", "r²SCAN can make the volume of a compound of divalent Eu 5% too small.", "r²SCAN puts europium's filled 4f states too high, so the real gap may be much wider than r²SCAN's.", "With spin–orbit coupling a gap in r²SCAN+rVV10 is usually too narrow, so it needn't be nearer the real one than the gap without.", "r²SCAN+rVV10 can choose the wrong magnetic order, or give one to a crystal that really has none."], "caution": "Some of these results are doubtful; see the notes after them.", "structure": {"cell": {"a": 4.516, "c": 25.201}, "sites": [["Eu", "2b", "1/3", "2/3", 0], ["Eu", "2b", "1/3", "2/3", 0.263], ["I", "2b", "1/3", "2/3", 0.5756], ["Br", "2a", 0, 0, 0.2022], ["Br", "2a", 0, 0, 0.4402], ["Br", "2b", "1/3", "2/3", 0.8248]], "relaxed_in": "r²SCAN+rVV10", "starting_structure": "a calculated one from the Open Quantum Materials Database"}, "values": {"refractive_index_at_long_wavelengths": 1.83, "electronic_permittivity": 3.34, "refractive_index_at_589_nm": 1.88, "refractive_index_at_589_nm_by_polarisation": {"across c": 1.92, "along c": 1.81}, "birefringence_at_long_wavelengths": 0.079, "birefringence_at_589_nm": 0.104, "abbe_number": 18, "onset_of_direct_absorption_at_1_per_μm_eV": 3.25, "onset_above_band_gap_eV": 0.11, "onset_of_direct_absorption_at_10_per_μm_eV": 3.59, "direct_absorption_at_589_nm_per_μm": 0, "efficiency_of_an_ideal_solar_cell_0.5_μm_thick_by_direct_absorption_percent": 2.4}, "ground_state": {"method": "r²SCAN+rVV10", "program": "dft", "energy_above_hull_meV_per_atom": 66, "magnetic_order": "ferromagnetic", "kind_of_order_is_decided_in_this_method": false}, "notes_on_the_results": {"notes": ["Every transition is moved up by 2.12 eV, which makes the least direct gap 3.25 eV, as in HSE06. The band gap in HSE06 is 3.15 eV, and without phonons nothing is absorbed between the two.", "The transition across r²SCAN+rVV10's least direct gap, at M, is weak: its Kane energy 2|p|²/m is 0.20 eV, as a mean over polarisations (0.30 across c and 0.01 along c). That is summed over the 6 transitions within about 0.03 eV of the lowest. No transition at that point up to 3.0 eV higher has a mean Kane energy of 1 eV.", "Some polarisation reaches 1 per μm at 3.25 eV, and at 3.33 eV all of them do, a spread of 0.08 eV. By axis, it is first reached at 3.25 eV across c and 3.33 eV along c.", "Up to 10 eV, the mean ε₂, smoothed by 0.1 eV, has a peak of 1.4 at 3.8 eV.", "Sunlight (AM1.5G) offers 1.2 mA/cm² above the band gap of 3.15 eV, of which a film 500 nm thick on a mirror, with no reflection at its front, absorbs 0.9 by direct transitions. With only the radiative loss of a perfect absorber with that gap, a film's efficiency would be 2.4%. That is as uncertain as the absorption near the edge.", "The shift exceeds the gap that it corrects, so the strength of the absorption near the edge is uncertain. Where that absorption is strong, the index is uncertain too, even at long wavelengths. In a magnet one shift for all transitions is crude, and those within an ion's own shell, which colour many such crystals, are missing. Local fields would lower the index and the absorption most for light polarised perpendicular to its layers. In our tests on four layered semiconductors, that index less the one within the layers was 0.2 to 0.6 too high, so a large birefringence may be half the real one, and a small one many times too small or of the wrong sign. If p, d or f levels of I form a band edge, spin–orbit coupling mixes them, which can brighten a weak or forbidden transition, though not one that parity forbids, and can shrink the spread between polarisations. r²SCAN+rVV10 misplaces the f levels of Eu, so the transitions from or to them are unreliable.", "The remaining notes are on the crystal's structure and ground state.", "The magnetic order is undecided, since the lowest states are too close to rank with confidence.", "The gap depends on the order: in r²SCAN+rVV10 and on the same k-points, another state, with opposed spins and no net moment, has a gap that is 0.05 eV wider."]}, "run_times": {"this_property": ["HSE06 single point with band energies (12 atoms, 25 k-points, bands at 6 k-points, spin-polarised): 2.2 min on 16 vCPUs (Intel Xeon).", "r²SCAN+rVV10 single point with independent-particle optics (12 atoms, 128 k-points, 210 bands, k·p interpolation between the k-points, spin-polarised): 2.3 min on 16 vCPUs (Intel Xeon).", "r²SCAN+rVV10 single point with independent-particle optics (12 atoms, 128 k-points, 1 k-point for the optics, 69 empty bands, spin-polarised): 1.7 min on 16 vCPUs (Intel Xeon).", "Together these used 98 vCPU-minutes."]}}